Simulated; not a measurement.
{"material": "amorphous SiO₂/largely crystalline HfO₂ with an oxide layer of 50% Dy and 50% Po", "family": "dipole layers between amorphous silica and largely crystalline hafnia", "design": {"dopant": "Dy", "codopant": "Po", "share": 50}, "added_cations_1e14_per_cm2": {"Dy": 3.63, "Po": 3.63}, "method": "Learned potentials made this structure. NEP89 quenched the two films, and PET-MAD relaxed them, and then, with every mass set to 25 u, melted the middle of the stack at 5000 K, held it at 3200 K for 4.5 ps, cooled it to 1400 K in 9 ps and then to 100 K, and relaxed it. r²SCAN in our DFT code at 500 eV (PAW, Γ point, dipole correction) then relaxed it for up to 12 steps, towards 0.12 eV/Å. Atoms tagged 0 stayed where the potentials put them, and those tagged 2 moved as one body. The undoped stacks' and crystalline oxides' values were calculated beforehand in our DFT code, with the same PAW files. A threshold shift is the vacuum step of a blank, which is the same stack with a layer of HfO₂, less this stack's. The learned potential is poor for open 4f shells, so it melted Y in place of Dy, and only the DFT relaxation tells the two apart. There Dy is trivalent, with its 4f electrons held in the core, so their levels are left out of the gap.", "check_against_measurements": "This method missed its check: for six elements, differences between mean shifts were 0.32 V off, where 0.25 was allowed and predicting no change gives 0.44. That supports a large change's direction, and not its size. The other quantities are unchecked. Measured with Dy alone, in other stacks: about −0.25 V from a 1 nm cap, of which an unknown share reached the interface (Van Elshocht et al., Journal of Vacuum Science and Technology B 27, 209, 2009). No measured shift was compared for Po.", "limits": "There is no silicon channel, gate metal or fixed charge, and the layer was put at the interface by hand. The potentials have no explicit long-range electrostatics. PET-MAD's energies favour large dipoles more than r²SCAN's do, so it probably exaggerates differences between layers. The slab's free faces can set its gap. The melt's height is fixed by an assumed volume for each oxide, which the added thickness mostly repeats.", "note": "This is one small glass. Its step scatters from glass to glass by 0.6 to 1.2 V, depending on the layer, so only the mean of many is a prediction. A state's shares are as our DFT code divides it among the atoms, and another division would give other shares.", "caution": "Some of these results are doubtful; see the notes after them.", "zero_of_the_shifts": "The blank only adds HfO₂ to HfO₂, which should shift nothing, yet its vacuum step lies 0.26 ± 0.05 V from that of the stack with no layer, for an unknown cause. So the zero of these shifts is unsure by about that much, and those from the blank were mostly more negative than the measured ones.", "threshold_shift_of_all_cells_V": {"mean": -0.681, "standard_error": 0.073, "cells": 126, "mean_from_the_stack_with_no_layer": -0.402}, "r2SCAN": {"vacuum_step_hafnia_less_silica_eV": -1.593, "slab_gap_eV": 3.065, "highest_filled_state_shares": {"Si": 0.02, "O": 0.93, "Hf": 0.01, "Po": 0.03, "Dy": 0.01}, "lowest_empty_state_shares": {"Si": 0.01, "O": 0.47, "Hf": 0.05, "Po": 0.46, "Dy": 0.01}, "threshold_shift_V": 0.326, "largest_force_left_eV_per_angstrom": 0.339, "dopants": {"Dy": {"effective_coordination_number": 6.24, "oxygen_bond_angstrom": 2.292, "share_of_its_oxygens_on_Si": 0.3, "share_of_its_oxygens_on_Hf": 0.65}, "Po": {"effective_coordination_number": 3.94, "oxygen_bond_angstrom": 2.116, "share_of_its_oxygens_on_Si": 0.56, "share_of_its_oxygens_on_Hf": 0.31}}, "Si_O_Si_bridges": 40, "oxygens_on_one_Si": 16, "O_O_bonds": 0}, "structure_from_the_learned_potentials": {"cell_angstrom": [10.5, 10.5, 29.0], "elements": "Si O Si O O O O O O Si O O Si O O O Si O O O Si O O O Si O O O O O Si O Si Si Si Si Si Si O O O O O Si Si O O O Si O O Si O Si Si O O Si O Si O O O O Si O O O O O Si O O O O Hf O O O O Hf O O Hf O Hf Hf O O O O O Hf O Hf O Hf O Hf Hf Hf O Hf O Hf O Hf O Hf O O Hf O O Hf O Hf O O O O O O Hf Hf Hf Hf O O O O Hf O O O O O O O O O Hf O O O O O Po Dy Po Dy Po O O O O O O O O O Po O Dy Dy O", "tags": "1101011001111011100000001111101011110001110010010010100110011011100100011222211212221212111121121112121222112221121122111211122112222222111122121111111111111111111111", "positions_angstrom": [[8.421, 6.599, 11.85], [9.96, 0.702, 10.97], [9.562, 9.841, 6.29], [7.717, 7.323, 15.973], [8.583, 8.67, 5.682], [9.868, 5.908, 11.854], [0.557, 5.08, 14.089], [3.155, 3.699, 7.845], [9.185, 4.072, 5.585], [2.47, 6.859, 10.367], [1.99, 1.35, 11.641], [0.271, 8.818, 11.698], [7.759, 8.337, 9.488], [2.905, 9.26, 7.578], [1.233, 10.014, 9.505], [5.719, 3.351, 9.702], [2.248, 8.839, 9.055], [1.441, 1.63, 7.281], [7.373, 2.01, 5.765], [2.531, 6.176, 7.295], [7.741, 3.559, 6.216], [5.068, 5.57, 7.575], [2.299, 7.861, 5.354], [6.284, 1.317, 8.036], [1.954, 2.854, 11.041], [1.312, 2.901, 9.576], [9.186, 9.111, 9.555], [6.451, 2.359, 14.592], [7.637, 0.361, 12.047], [8.574, 0.166, 7.307], [6.262, 10.18, 11.496], [7.752, 3.458, 7.872], [2.698, 1.029, 13.066], [6.881, 2.566, 8.924], [7.091, 3.673, 15.299], [8.623, 1.518, 11.384], [7.122, 0.737, 6.78], [2.515, 6.272, 5.678], [0.587, 4.054, 7.301], [9.275, 0.942, 14.699], [8.955, 2.673, 12.396], [3.371, 5.701, 9.67], [2.121, 0.061, 5.377], [1.067, 1.28, 5.712], [4.418, 9.395, 13.928], [4.037, 5.784, 5.201], [10.129, 0.573, 5.378], [1.352, 7.436, 9.294], [3.575, 5.255, 8.129], [0.416, 9.106, 6.802], [7.314, 5.697, 12.648], [7.108, 8.424, 6.381], [8.343, 7.962, 12.842], [5.492, 5.781, 6.014], [1.964, 9.177, 6.252], [6.599, 9.199, 10.252], [5.272, 0.873, 10.987], [1.657, 3.068, 8.017], [7.347, 8.009, 7.94], [0.758, 5.356, 12.5], [7.952, 6.961, 10.349], [6.373, 9.893, 6.222], [3.308, 8.314, 10.236], [1.932, 6.288, 11.799], [10.405, 9.768, 10.399], [0.985, 2.749, 5.003], [1.237, 5.369, 5.129], [7.923, 2.016, 10.024], [6.233, 7.219, 5.748], [6.572, 4.59, 5.688], [0.334, 4.105, 5.7], [5.596, 9.408, 12.784], [0.584, 9.851, 16.328], [2.333, 8.198, 22.177], [0.57, 3.264, 23.992], [4.082, 7.084, 22.463], [5.827, 5.678, 21.978], [7.623, 4.459, 20.105], [4.067, 1.66, 20.299], [7.586, 0.458, 23.929], [5.698, 0.116, 19.882], [4.078, 3.268, 23.99], [0.576, 0.456, 23.934], [4.075, 1.833, 22.465], [2.24, 1.491, 18.437], [0.582, 7.081, 22.47], [9.374, 5.594, 19.719], [7.573, 3.267, 23.988], [2.483, 6.875, 18.182], [9.296, 3.986, 18.319], [0.615, 9.646, 19.847], [3.012, 9.919, 13.267], [9.324, 4.417, 23.565], [6.091, 5.001, 15.133], [5.996, 5.809, 19.869], [2.32, 0.421, 21.98], [7.524, 2.947, 18.822], [5.9, 1.505, 18.38], [0.541, 2.866, 18.705], [2.324, 4.416, 23.565], [2.399, 0.098, 19.904], [5.825, 2.949, 22.17], [5.895, 1.194, 16.189], [4.074, 5.708, 23.931], [0.572, 1.831, 22.463], [4.088, 8.516, 23.992], [7.352, 8.676, 17.734], [0.592, 6.922, 20.257], [5.827, 4.418, 23.559], [7.581, 8.517, 23.99], [5.832, 8.201, 22.168], [2.202, 5.687, 19.847], [2.489, 4.039, 18.63], [9.325, 5.677, 21.984], [9.244, 0.098, 19.884], [5.869, 7.102, 18.246], [9.335, 9.669, 23.561], [9.335, 8.199, 22.176], [4.078, 6.406, 20.36], [9.229, 9.376, 18.08], [4.65, 10.375, 15.219], [0.586, 8.514, 23.997], [5.474, 4.11, 18.884], [9.535, 0.546, 16.569], [4.045, 2.744, 18.528], [7.577, 1.833, 22.459], [5.834, 9.666, 23.56], [0.424, 2.171, 16.64], [4.058, 9.547, 20.183], [5.829, 0.424, 21.978], [7.573, 5.71, 23.937], [7.581, 7.084, 22.464], [4.078, 0.458, 23.933], [2.323, 2.945, 22.18], [9.33, 0.424, 21.973], [2.318, 5.673, 21.982], [8.615, 4.156, 15.036], [1.658, 1.461, 14.221], [2.705, 9.516, 17.882], [7.706, 6.905, 20.275], [0.576, 5.706, 23.942], [2.333, 9.667, 23.565], [7.563, 1.56, 20.381], [9.324, 2.951, 22.172], [7.399, 9.552, 19.678], [10.484, 7.636, 14.64], [1.046, 3.794, 12.022], [5.252, 2.8, 11.731], [9.653, 5.977, 15.759], [9.91, 9.185, 13.558], [2.272, 0.814, 16.279], [6.478, 6.841, 14.286], [0.531, 4.416, 20.077], [4.41, 7.88, 14.54], [5.462, 9.569, 17.852], [4.048, 1.883, 13.222], [9.785, 6.561, 17.88], [9.157, 1.488, 18.425], [3.467, 3.421, 11.021], [7.044, 3.04, 16.812], [4.108, 2.12, 16.632], [4.074, 8.036, 17.373], [0.461, 1.638, 20.329], [10.263, 2.788, 14.073], [0.662, 8.305, 18.122], [7.465, 10.352, 16.512]]}, "structure_after_r2SCAN": {"cell_angstrom": [10.5, 10.5, 29.0], "elements": "Si O Si O O O O O O Si O O Si O O O Si O O O Si O O O Si O O O O O Si O Si Si Si Si Si Si O O O O O Si Si O O O Si O O Si O Si Si O O Si O Si O O O O Si O O O O O Si O O O O Hf O O O O Hf O O Hf O Hf Hf O O O O O Hf O Hf O Hf O Hf Hf Hf O Hf O Hf O Hf O Hf O O Hf O O Hf O Hf O O O O O O Hf Hf Hf Hf O O O O Hf O O O O O O O O O Hf O O O O O Po Dy Po Dy Po O O O O O O O O O Po O Dy Dy O", "tags": "1101011001111011100000001111101011110001110010010010100110011011100100011222211212221212111121121112121222112221121122111211122112222222111122121111111111111111111111", "positions_angstrom": [[8.416, 6.288, 11.562], [10.068, 0.806, 10.914], [9.562, 9.841, 6.29], [7.658, 6.905, 15.229], [8.583, 8.67, 5.682], [9.933, 5.754, 11.599], [0.563, 5.249, 13.964], [3.155, 3.699, 7.845], [9.185, 4.072, 5.585], [2.517, 6.867, 10.323], [2.217, 1.346, 11.443], [0.122, 9.003, 11.973], [7.802, 8.253, 9.479], [2.905, 9.26, 7.578], [1.23, 9.942, 9.608], [5.802, 3.344, 9.742], [2.247, 8.831, 9.05], [1.441, 1.63, 7.281], [7.373, 2.01, 5.765], [2.531, 6.176, 7.295], [7.741, 3.559, 6.216], [5.068, 5.57, 7.575], [2.299, 7.861, 5.354], [6.284, 1.317, 8.036], [2.124, 2.902, 11.002], [1.38, 2.984, 9.588], [9.188, 9.086, 9.685], [6.72, 2.076, 14.306], [7.772, 0.25, 11.968], [8.574, 0.166, 7.307], [6.346, 10.104, 11.493], [7.752, 3.458, 7.872], [2.838, 0.998, 12.896], [6.908, 2.545, 8.915], [7.242, 3.512, 14.869], [8.68, 1.504, 11.316], [7.122, 0.737, 6.78], [2.515, 6.272, 5.678], [0.587, 4.054, 7.301], [9.631, 0.793, 14.315], [8.906, 2.696, 12.306], [3.405, 5.686, 9.673], [2.121, 0.061, 5.377], [1.067, 1.28, 5.712], [4.505, 9.437, 13.946], [4.037, 5.784, 5.201], [10.129, 0.573, 5.378], [1.375, 7.413, 9.272], [3.575, 5.255, 8.129], [0.416, 9.106, 6.802], [7.278, 5.304, 12.212], [7.108, 8.424, 6.381], [8.177, 7.556, 12.601], [5.492, 5.781, 6.014], [1.964, 9.177, 6.252], [6.622, 9.011, 10.329], [5.406, 0.816, 10.981], [1.657, 3.068, 8.017], [7.347, 8.009, 7.94], [0.804, 5.394, 12.385], [8.031, 6.758, 10.072], [6.373, 9.893, 6.222], [3.347, 8.31, 10.196], [1.982, 6.35, 11.768], [10.4, 9.782, 10.526], [0.985, 2.749, 5.003], [1.237, 5.369, 5.129], [7.952, 1.907, 9.953], [6.233, 7.219, 5.748], [6.572, 4.59, 5.688], [0.334, 4.105, 5.7], [5.722, 9.358, 12.84], [0.84, 10.238, 16.204], [2.528, 8.632, 21.812], [0.765, 3.698, 23.627], [4.277, 7.518, 22.099], [6.022, 6.112, 21.613], [7.884, 4.84, 19.698], [4.264, 2.014, 19.931], [7.781, 0.892, 23.564], [5.911, 0.422, 19.593], [4.273, 3.702, 23.626], [0.771, 0.889, 23.57], [4.27, 2.267, 22.101], [2.399, 1.882, 18.065], [0.777, 7.515, 22.106], [9.514, 6.063, 19.347], [7.768, 3.701, 23.623], [2.453, 7.131, 17.72], [9.512, 4.61, 17.685], [0.877, 10.038, 19.555], [3.14, 9.903, 13.188], [9.519, 4.851, 23.2], [6.064, 4.627, 14.577], [6.194, 6.133, 19.488], [2.515, 0.855, 21.615], [7.721, 3.312, 18.432], [6.139, 1.791, 18.121], [0.748, 3.266, 18.261], [2.518, 4.85, 23.2], [2.629, 0.466, 19.544], [6.02, 3.383, 21.805], [6.137, 1.152, 16.074], [4.269, 6.142, 23.567], [0.766, 2.265, 22.098], [4.283, 8.95, 23.627], [7.755, 8.833, 17.785], [0.732, 7.309, 19.854], [6.022, 4.852, 23.194], [7.776, 8.951, 23.625], [6.027, 8.635, 21.804], [2.363, 6.07, 19.426], [2.734, 4.389, 18.29], [9.52, 6.111, 21.62], [9.547, 0.611, 19.575], [6.28, 7.294, 17.837], [9.53, 10.103, 23.196], [9.53, 8.633, 21.812], [4.272, 6.805, 19.874], [9.507, 9.919, 17.903], [4.694, 10.483, 15.178], [0.781, 8.948, 23.633], [5.75, 4.404, 18.481], [9.746, 0.816, 16.299], [4.266, 3.077, 18.164], [7.772, 2.267, 22.094], [6.029, 10.1, 23.196], [0.548, 2.521, 16.193], [4.263, 9.882, 19.876], [6.024, 0.858, 21.613], [7.768, 6.144, 23.572], [7.776, 7.518, 22.1], [4.273, 0.892, 23.569], [2.518, 3.379, 21.815], [9.525, 0.858, 21.609], [2.513, 6.107, 21.617], [8.706, 4.157, 14.658], [1.791, 1.552, 13.976], [2.948, 9.829, 17.587], [7.846, 7.33, 19.948], [0.771, 6.14, 23.577], [2.528, 10.1, 23.201], [7.814, 2.008, 20.019], [9.519, 3.385, 21.807], [7.674, 9.94, 19.492], [10.316, 7.976, 14.863], [1.178, 3.803, 12.012], [5.393, 2.77, 11.726], [9.583, 5.979, 15.649], [9.369, 9.185, 13.619], [2.543, 1.084, 15.982], [6.416, 6.477, 13.742], [0.664, 4.815, 19.586], [4.461, 8.021, 14.763], [5.78, 9.814, 17.621], [4.2, 1.813, 13.148], [9.367, 7.303, 17.633], [9.408, 2.001, 18.073], [3.607, 3.518, 11.111], [7.306, 3.023, 16.436], [4.404, 2.325, 16.351], [4.318, 8.325, 17.133], [0.643, 2.079, 19.946], [10.43, 2.863, 13.835], [0.83, 8.683, 17.77], [7.78, 10.333, 16.198]]}, "notes_on_the_results": {"known_limit": "Where our DFT code holds a lanthanide's 4f shell in the core, it uses pslibrary's PAW files with an added f projector. That projector was set by agreement with VASP, so a repeat in VASP isn't wholly independent. "}, "run_times": ["melt and quench of 2 cells with the learned potential PET-MAD, 64 runs (166 atoms): 2,064 to 7,037 s each on 4 vCPUs (AMD EPYC, Intel Xeon).", "r²SCAN relaxation in our DFT code, 128 runs (166 atoms): 518 to 2,985 s each on 16 vCPUs (AMD EPYC, Intel Xeon).", "HSE06 single point in our DFT code, 4 runs (166 atoms): 875 to 1,582 s each on 16 vCPUs (AMD EPYC, Intel Xeon)."]}